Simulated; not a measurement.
{"formula": "C15H13NO", "space_group": "Cc", "property": "refractive index and optical absorption", "method": {"name": "r²SCAN+rVV10 by independent particles, moved to HSE06's gap, without excitons, local fields, phonons or spin–orbit coupling", "program": "dft", "known_error": "In our tests on three crystals of molecules or rare-gas atoms the refractive index was 6 to 9% too high, partly because their relaxed cells are denser than the measured ones."}, "notes": ["Local fields, which are strong in a molecule or a molecular ion, would lower the index most along its bonds, and can halve the birefringence, though they hardly changed a carbonate's.", "The onsets rest on HSE06's gap, which is too narrow in such crystals, and leave out excitons, which lower a real edge and so take back much of that error, or reverse it. In our two tests, that gap lay 0.3 and 0.4 eV above the measured edge of absorption.", "Coordinates of k are in the reciprocal axes of the conventional cell.", "The remaining notes are on the crystal's structure and ground state.", "In a crystal of molecules, the gap in r²SCAN+rVV10 was typically 35 to 45% narrower than by G₀W₀ in our tests."], "values": {"refractive_index_at_long_wavelengths": 1.86, "electronic_permittivity": 3.46, "refractive_index_at_589_nm": 1.94, "refractive_index_at_589_nm_by_polarisation": {"at 50° from c": 1.74, "along b": 1.85, "at 22° from a": 2.19}, "birefringence_at_long_wavelengths": 0.36, "birefringence_at_589_nm": 0.449, "abbe_number": 14, "onset_of_direct_absorption_at_1_per_μm_eV": 3.94, "onset_above_band_gap_eV": 0.31, "onset_of_direct_absorption_at_10_per_μm_eV": 3.98, "direct_absorption_at_589_nm_per_μm": 0, "efficiency_of_an_ideal_solar_cell_0.5_μm_thick_by_direct_absorption_percent": 0.0}, "structure": {"cell": {"a": 16.596, "b": 4.801, "c": 15.175, "beta": 117.58}, "sites": [["C", "4a", 0, 0.0179, 0], ["C", "4a", 0.0157, 0.312, 0.6189], ["C", "4a", 0.0253, 0.1712, 0.9396], ["C", "4a", 0.0458, 0.4793, 0.1907], ["C", "4a", 0.0583, 0.1884, 0.5633], ["C", "4a", 0.1084, 0.1134, 0.9411], ["C", "4a", 0.1408, 0.2479, 0.5644], ["C", "4a", 0.165, 0.0961, 0.5022], ["C", "4a", 0.2483, 0.0599, 0.8165], ["C", "4a", 0.2981, 0.087, 0.269], ["C", "4a", 0.3744, 0.2303, 0.1285], ["C", "4a", 0.4047, 0.0191, 0.2004], ["C", "4a", 0.4144, 0.4679, 0.5109], ["C", "4a", 0.4304, 0.3133, 0.0884], ["C", "4a", 0.49, 0.1046, 0.7313], ["H", "4a", 0.1117, 0.3835, 0.214], ["H", "4a", 0.1286, 0.2339, 0.8941], ["H", "4a", 0.1847, 0.4104, 0.6122], ["H", "4a", 0.1808, 0.0306, 0.2895], ["H", "4a", 0.2289, 0.1405, 0.5018], ["H", "4a", 0.2851, -0.0227, 0.3967], ["H", "4a", 0.2427, 0.2832, 0.8028], ["H", "4a", 0.308, 0.3225, 0.1047], ["H", "4a", 0.3504, 0.2853, 0.7562], ["H", "4a", 0.354, 0.4901, 0.9403], ["H", "4a", 0.4044, 0.2617, 0.5352], ["H", "4a", 0.4823, 0.1645, 0.3923], ["H", "4a", 0.5118, 0.2664, 0.7876], ["O", "4a", 0.2938, 0.3425, 0.2583], ["N", "4a", 0.3501, 0.0772, 0.743]], "relaxed_in": "r²SCAN+rVV10", "starting_structure": "a measured one from the Crystallography Open Database"}, "ground_state": {"method": "r²SCAN+rVV10", "program": "dft", "energy_above_hull_meV_per_atom": 137, "magnetic_order": "none"}, "notes_on_the_results": {"notes": ["Every transition is moved up by 0.66 eV, which makes the least direct gap 3.94 eV, as in HSE06. The band gap in HSE06 is 3.63 eV, and without phonons nothing is absorbed between the two.", "The transition across r²SCAN+rVV10's least direct gap, at the zone-boundary point k = (1, 0, 0), is weak: its Kane energy 2|p|²/m is 0.36 eV, as a mean over polarisations. The first transition at that point whose mean Kane energy is 1 eV or more lies 0.08 eV higher. But absorption is strong just above that gap, so the transition across the least direct gap doesn't describe the edge.", "Some polarisation reaches 1 per μm at 3.94 eV, and at 4.04 eV all of them do, a spread of 0.10 eV. The first polarisation lies along b and the last at 59° from c, 90° apart.", "Up to 11 eV, the mean ε₂, smoothed by 0.1 eV, has peaks of 7.8 at 4.1 eV, 3.0 at 5.0 eV, 3.2 at 5.6 eV and 1.8 at 7.0 eV.", "The remaining notes are on the crystal's structure and ground state.", "Its volume ends 8% smaller than in the measured structure from which it began. The calculation leaves out thermal and zero-point expansion."]}, "run_times": {"this_property": ["HSE06 single point with band energies (60 atoms, 30 k-points, bands at 4 k-points): 75 s on 32 vCPUs (Intel Xeon).", "r²SCAN+rVV10 single point with independent-particle optics (60 atoms, 36 k-points, 220 bands, k·p interpolation between the k-points): 83 s on 16 vCPUs (Intel Xeon).", "r²SCAN+rVV10 single point with independent-particle optics (60 atoms, 36 k-points, 1 k-point for the optics, 82 empty bands): 57 s on 16 vCPUs (Intel Xeon).", "Together these used 77 vCPU-minutes."]}}